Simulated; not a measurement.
{"formula": "Ca2Zn2In", "space_group": "Cmmm", "property": "electric field gradients and quadrupole couplings", "method": {"name": "r²SCAN", "program": "dft", "known_error": "In our tests on 74 crystals, 83 quadrupole couplings of various elements lay typically 10% from the measured ones, and within 25% four times in five, though small ones can be far off."}, "notes": ["The gradients are for atoms at rest. Vzz is the tensor's principal value of largest size. A coupling is the size of eQVzz/h, for the isotope's tabulated quadrupole moment Q (Stone, IAEA, INDC(NDS)-0833, 2021).", "Spin–orbit coupling is left out, which can move the gradients at and beside In. In our tests it moved some heavy elements' by next to nothing, and Bi's in Bi₂Se₃ by over half."], "caution": "Some of these results are doubtful; see the notes after them.", "structure": {"cell": {"a": 4.433, "b": 14.193, "c": 3.824}, "sites": [["Ca", "4i", 0, 0.1248, 0], ["Zn", "4j", 0, 0.2962, 0.5], ["In", "2c", 0.5, 0, 0.5]], "relaxed_in": "r²SCAN", "starting_structure": "a calculated one from the Alexandria database"}, "values": {"sites": {"Ca": {"Vzz_1e21_V_per_m2": -0.58, "asymmetry": 0.48, "isotope": "43Ca", "quadrupole_coupling_size_MHz": 0.576, "highest_NQR_line_MHz": 0.121}, "Zn": {"Vzz_1e21_V_per_m2": 6.4, "asymmetry": 0.42, "isotope": "67Zn", "quadrupole_coupling_size_MHz": 18.9, "highest_NQR_line_MHz": 5.49}, "In": {"Vzz_1e21_V_per_m2": 9.58, "asymmetry": 0.91, "Vzz_axis": "along c", "isotope": "115In", "quadrupole_coupling_size_MHz": 179, "highest_NQR_line_MHz": 27.7}}}, "ground_state": {"method": "r²SCAN", "program": "dft", "energy_above_hull_meV_per_atom": 28, "magnetic_order": "none"}, "notes_on_the_results": {"notes": ["By Löwdin's projections, In's p orbital along the axis of Vzz holds 0.80 electrons, and the two across it 1.02 each on average. These counts move charge from anions to cations, so they compare only between sites with like neighbours, and to about 0.03 electron. In our tests such counts followed large changes of a gradient, but not always those of about 10%.", "At Ca and Zn, a coarser mesh of k-points may change the gradient by up to a quarter, or by 0.04 × 10²¹ V/m² where it is small.", "Where the asymmetry is near 1, Vzz's sign and axis say little."]}, "run_times": {"this_property": ["r²SCAN single point with electric field gradients (5 atoms, 3,234 k-points): 12 s on 16 vCPUs (AMD EPYC).", "r²SCAN single point with electric field gradients (5 atoms, 1,728 k-points): 28 s on 4 vCPUs (AMD EPYC).", "r²SCAN single point (5 atoms, 792 k-points): 19 s on 4 vCPUs (AMD EPYC).", "Together these used 6.3 vCPU-minutes."]}}